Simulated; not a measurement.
{"series": "the reactions of one O vacancy (at O203, a vacancy of O) in a stack of amorphous Al₂O₃ on bixbyite In₂O₃(001), by the reagent", "what_changes": "the reagent", "about": "These values are gathered from the members' own records, and the series may have further members that aren't given here. A pair of members is compared in the methods that have both. The methods disagree on it if two put it in opposite orders, each by more than any stated margin, and it's otherwise too close to tell if one is within that margin. Signs are counted likewise. A percentage is null where the mean size is within the margin. Agreement between methods doesn't show that they're right.", "quantities": [{"quantity": "the barrier from the start, in eV", "methods_and_checks": ["Plane-wave PAW DFT, with waves that fade out about a cutoff of 510 eV and end at 561, the one k-point (¼, ¼, ¼) and 0.01 eV of Gaussian smearing. A learned potential proposed each route, and r²SCAN and HSE06 each relaxed its ends and its elastic band, unless a member's note says otherwise. The other hybrids are single points on HSE06's path, and the other functionals on r²SCAN's. Each member has its own lowest route, so the partner atoms can differ, as well as what the series changes. A route has a start and an end. Each is this route's own local minimum, with the reactants or the products side by side, and their lowest form can lie well under it. Against 10 measured activation energies of H₂'s reaction with dangling bonds and of the H's loss, with zero-point terms, HSE06 was 0.35 eV off on average (16% of their size). That missed our marks, but beat predicting no change between like cases. The others' mean misses were: HISS 0.36 eV (17%), r²SCAN 0.39 eV (18%). At the Si and Ge of a channel, its barriers counted from H₂ in the gas were on average 0.33 eV too low (21%), and its energies to free an H atom 0.48 eV too high (18%). Some of the measured barriers count from H₂ dissolved in the oxide, which could move that first error by 0.1 eV (6%) either way. Those are all in Si, SiGe, SiC or SiO₂, and no other material's, passivant's or step's energy was checked. On amorphous Al₂O₃ on bixbyite In₂O₃(001): The disorder of so small a cell leaves a built-in field of about 0.5 V/nm in the film, in HSE06, which shifts its levels with depth."], "members": [{"member": "H that leaves", "note": "The step is H in the O vacancy → the vacancy + H on a nearby anion, in a cell of charge +1.", "HSE06": 2.2, "HISS": 2.36, "r²SCAN": 2.25}, {"member": "a proton that strips its H", "note": "The step is H in the O vacancy + H on a nearby anion → the vacancy + H₂, in a cell of charge +2.", "HSE06": 1.62, "HISS": 1.88, "r²SCAN": 1.45}], "agreement": {"margin": 0.05, "all methods": {"on_each_member's_sign": {"agree": 2, "disagree": 0}, "on_each_pair's_order": {"agree": 1, "disagree": 0}}, "HISS against HSE06": {"on_each_member's_sign": {"agree": 2, "disagree": 0}, "on_each_pair's_order": {"agree": 1, "disagree": 0}, "mean_difference": 0.21, "mean_absolute_difference_as_percent_of_the_mean_size": 11.0, "mean_absolute_difference_in_changes_between_members_as_percent_of_their_mean_size": 17.2}, "r²SCAN against HSE06": {"on_each_member's_sign": {"agree": 2, "disagree": 0}, "on_each_pair's_order": {"agree": 1, "disagree": 0}, "mean_difference": -0.06, "mean_absolute_difference_as_percent_of_the_mean_size": 5.8, "mean_absolute_difference_in_changes_between_members_as_percent_of_their_mean_size": 37.9}}}, {"quantity": "the reverse barrier, in eV", "methods_and_checks": ["Plane-wave PAW DFT, with waves that fade out about a cutoff of 510 eV and end at 561, the one k-point (¼, ¼, ¼) and 0.01 eV of Gaussian smearing. A learned potential proposed each route, and r²SCAN and HSE06 each relaxed its ends and its elastic band, unless a member's note says otherwise. The other hybrids are single points on HSE06's path, and the other functionals on r²SCAN's. Each member has its own lowest route, so the partner atoms can differ, as well as what the series changes. A route has a start and an end. Each is this route's own local minimum, with the reactants or the products side by side, and their lowest form can lie well under it. Against 10 measured activation energies of H₂'s reaction with dangling bonds and of the H's loss, with zero-point terms, HSE06 was 0.35 eV off on average (16% of their size). That missed our marks, but beat predicting no change between like cases. The others' mean misses were: HISS 0.36 eV (17%), r²SCAN 0.39 eV (18%). At the Si and Ge of a channel, its barriers counted from H₂ in the gas were on average 0.33 eV too low (21%), and its energies to free an H atom 0.48 eV too high (18%). Some of the measured barriers count from H₂ dissolved in the oxide, which could move that first error by 0.1 eV (6%) either way. Those are all in Si, SiGe, SiC or SiO₂, and no other material's, passivant's or step's energy was checked. On amorphous Al₂O₃ on bixbyite In₂O₃(001): The disorder of so small a cell leaves a built-in field of about 0.5 V/nm in the film, in HSE06, which shifts its levels with depth."], "members": [{"member": "H that leaves", "note": "The step is H in the O vacancy → the vacancy + H on a nearby anion, in a cell of charge +1.", "HSE06": 0.32, "HISS": 0.38, "r²SCAN": 0.2}, {"member": "a proton that strips its H", "note": "The step is H in the O vacancy + H on a nearby anion → the vacancy + H₂, in a cell of charge +2.", "HSE06": 0.62, "HISS": 0.71, "r²SCAN": 0.62}], "agreement": {"margin": 0.05, "all methods": {"on_each_member's_sign": {"agree": 2, "disagree": 0}, "on_each_pair's_order": {"agree": 1, "disagree": 0}}, "HISS against HSE06": {"on_each_member's_sign": {"agree": 2, "disagree": 0}, "on_each_pair's_order": {"agree": 1, "disagree": 0}, "mean_difference": 0.075, "mean_absolute_difference_as_percent_of_the_mean_size": 16.0, "mean_absolute_difference_in_changes_between_members_as_percent_of_their_mean_size": 10.0}, "r²SCAN against HSE06": {"on_each_member's_sign": {"agree": 2, "disagree": 0}, "on_each_pair's_order": {"agree": 1, "disagree": 0}, "mean_difference": -0.06, "mean_absolute_difference_as_percent_of_the_mean_size": 12.8, "mean_absolute_difference_in_changes_between_members_as_percent_of_their_mean_size": 40.0}}}, {"quantity": "the reaction energy, in eV", "methods_and_checks": ["Plane-wave PAW DFT, with waves that fade out about a cutoff of 510 eV and end at 561, the one k-point (¼, ¼, ¼) and 0.01 eV of Gaussian smearing. A learned potential proposed each route, and r²SCAN and HSE06 each relaxed its ends and its elastic band, unless a member's note says otherwise. The other hybrids are single points on HSE06's path, and the other functionals on r²SCAN's. Each member has its own lowest route, so the partner atoms can differ, as well as what the series changes. A route has a start and an end. Each is this route's own local minimum, with the reactants or the products side by side, and their lowest form can lie well under it. Against 10 measured activation energies of H₂'s reaction with dangling bonds and of the H's loss, with zero-point terms, HSE06 was 0.35 eV off on average (16% of their size). That missed our marks, but beat predicting no change between like cases. The others' mean misses were: HISS 0.36 eV (17%), r²SCAN 0.39 eV (18%). At the Si and Ge of a channel, its barriers counted from H₂ in the gas were on average 0.33 eV too low (21%), and its energies to free an H atom 0.48 eV too high (18%). Some of the measured barriers count from H₂ dissolved in the oxide, which could move that first error by 0.1 eV (6%) either way. Those are all in Si, SiGe, SiC or SiO₂, and no other material's, passivant's or step's energy was checked. On amorphous Al₂O₃ on bixbyite In₂O₃(001): The disorder of so small a cell leaves a built-in field of about 0.5 V/nm in the film, in HSE06, which shifts its levels with depth."], "members": [{"member": "H that leaves", "note": "The step is H in the O vacancy → the vacancy + H on a nearby anion, in a cell of charge +1.", "HSE06": 1.88, "HISS": 1.99, "r²SCAN": 2.06}, {"member": "a proton that strips its H", "note": "The step is H in the O vacancy + H on a nearby anion → the vacancy + H₂, in a cell of charge +2.", "HSE06": 0.99, "HISS": 1.17, "r²SCAN": 0.84}], "agreement": {"margin": 0.05, "all methods": {"on_each_member's_sign": {"agree": 2, "disagree": 0}, "on_each_pair's_order": {"agree": 1, "disagree": 0}}, "HISS against HSE06": {"on_each_member's_sign": {"agree": 2, "disagree": 0}, "on_each_pair's_order": {"agree": 1, "disagree": 0}, "mean_difference": 0.145, "mean_absolute_difference_as_percent_of_the_mean_size": 10.1, "mean_absolute_difference_in_changes_between_members_as_percent_of_their_mean_size": 7.9}, "r²SCAN against HSE06": {"on_each_member's_sign": {"agree": 2, "disagree": 0}, "on_each_pair's_order": {"agree": 1, "disagree": 0}, "mean_difference": 0.015, "mean_absolute_difference_as_percent_of_the_mean_size": 11.5, "mean_absolute_difference_in_changes_between_members_as_percent_of_their_mean_size": 37.1}}}]}